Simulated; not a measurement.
{"formula": "Pb3TiO5", "space_group": "P2_1", "property": "band gap under pressure", "method": {"name": "r²SCAN, from cells of slightly less and more volume with the shape and atoms relaxed, at 0 K", "program": "dft", "known_error": "In our tests of r²SCAN on nine mostly stiff crystals without moments, the gap's dE/d ln V was on average 1.0 eV from the measured one and its dE/dP 7 meV per GPa, though a soft crystal's error per GPa can be many times that."}, "notes": ["The slopes leave out spin–orbit coupling, which can change them.", "The remaining notes are on the crystal's structure and ground state.", "In a wide-gap oxide of Ti, V, Nb, Ta, Mo or W, the gap in r²SCAN is typically 0 to 15% below the measured edge of absorption, by our tests.", "With spin–orbit coupling a gap in r²SCAN is usually too narrow, so it needn't be nearer the real one than the gap without."], "caution": "Some of these results are doubtful; see the notes after them.", "values": {"gap_slope_with_pressure_meV_per_GPa": -30.4, "gap_slope_with_log_volume_eV": 0.75, "least_direct_gap_slope_with_log_volume_eV": 0.08, "hydrostatic_bulk_modulus_GPa": 24.7}, "structure": {"cell": {"a": 5.459, "b": 10.56, "c": 5.65, "beta": 93.63}, "sites": [["Pb", "2a", 0.0222, 0, 0.0096], ["Pb", "2a", 0.0091, 0.2711, 0.5024], ["Pb", "2a", 0.4727, 0.5167, 0.5488], ["Ti", "2a", 0.4714, 0.2793, 0.0465], ["O", "2a", 0.1436, 0.9558, 0.3947], ["O", "2a", 0.2014, 0.8154, 0.9011], ["O", "2a", 0.3266, 0.3598, 0.7862], ["O", "2a", 0.3191, 0.3471, 0.2959], ["O", "2a", 0.4117, 0.1117, 0.0399]], "relaxed_in": "r²SCAN", "starting_structure": "a calculated one from the Open Quantum Materials Database"}, "ground_state": {"method": "r²SCAN", "program": "dft", "energy_above_hull_meV_per_atom": 32, "band_gap_eV": 3.03, "band_gap_with_spin_orbit_eV": 2.85, "magnetic_order": "none"}, "notes_on_the_results": {"notes": ["With 2% less and more volume (steps of 0.02 in ln V), and the shape and atoms relaxed, the pressure changes by +0.53 and −0.46 GPa, which is a bulk modulus of 24.7 GPa. Each 1% of volume changes a by 0.33%, b by 0.37% and c by 0.30%, and the angles too.", "The r²SCAN gap changes by −15 meV when squeezed and by +15 meV when stretched, so dE/d ln V is 0.75 eV and dE/dP is −30.4 meV per GPa.", "The least direct gap changes by −1 meV when squeezed and by +2 meV when stretched, so its dE/d ln V is 0.08 eV and its dE/dP is −3.4 meV per GPa.", "A slope of under 1 eV in the volume is within the method's error, so even its sign is unsure."]}, "run_times": {"this_property": ["r²SCAN relaxation in a fixed cell, 7 runs (18 atoms, 128 k-points): from 22 s (1 step) to 58 s (6 steps) on 16 vCPUs (AMD EPYC), summing to 5.2 min.", "r²SCAN single point with band energies, 3 runs (18 atoms, 36 k-points, bands at 51 k-points): 13 to 14 s each on 16 vCPUs (AMD EPYC), summing to 41 s.", "Together these used 93 vCPU-minutes."]}}